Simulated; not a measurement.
{"formula": "C7H9FO3", "space_group": "P2_12_12_1", "property": "Bader charges", "method": {"name": "r²SCAN+rVV10, with Bader's analysis of the density", "program": "our DFT code", "known_error": "In our tests on over 100 crystals, our DFT code's and VASP's mean charges of an element differed by 0.01 e in the median, and by about 0.3 e at most, in perchlorates, where our DFT code's match a calculation with all the electrons."}, "notes": ["Sites are numbered by element in the order of the structure's list, and are given only where an element's atoms differ by 0.05 e or more.", "A Bader charge is not an oxidation state: in a salt it's usually smaller, and in an alloy it also counts how the atoms share the space.", "Our own script averages the atoms' charges, and gives any maximum of the density on a bond between two like atoms of a non-metal or metalloid to those atoms.", "The remaining notes are on the crystal's structure and ground state.", "In a crystal of molecules, the gap in r²SCAN+rVV10 was typically 35 to 45% narrower than by G₀W₀ in our tests."], "values": {"mean_charges_e": {"C": 0.36, "H": 0.2, "O": -1.19, "F": -0.68}, "charges_of_unlike_sites_e": {"C1": 0.53, "C2": 0.52, "C3": 0.57, "C4": -0.04, "C5": 0.96, "C6": -0.01, "C7": -0.05, "H1": 0.64, "H2": 0.64, "H3": 0.05, "H4": 0.06, "H5": 0.08, "H6": 0.1, "H7": 0.1, "H8": 0.07, "H9": 0.03}, "mean_basin_volumes_Å3": {"C": 8.2, "H": 5.5, "O": 15.8, "F": 16.2}}, "structure": {"cell": {"a": 4.435, "b": 10.518, "c": 15.406}, "sites": [["C", "4a", 0.1003, 0.1186, 0.4105], ["C", "4a", 0.1008, 0.1338, 0.2504], ["C", "4a", 0.174, 0.2054, 0.3333], ["C", "4a", 0.1726, 0.0563, 0.824], ["C", "4a", 0.2087, 0.9849, 0.7447], ["C", "4a", 0.1837, 0.0791, 0.9841], ["C", "4a", 0.2534, 0.9915, 0.4027], ["H", "4a", -0.0055, 0.6705, 0.8331], ["H", "4a", 0.0106, 0.2321, 0.5075], ["H", "4a", 0.0343, 0.291, 0.3375], ["H", "4a", 0.017, 0.028, 0.0232], ["H", "4a", 0.1173, 0.9173, 0.5259], ["H", "4a", 0.1379, 0.6068, 0.2495], ["H", "4a", 0.0666, 0.149, 0.8187], ["H", "4a", 0.1446, 0.6014, 0.0901], ["H", "4a", 0.1017, 0.1748, 0.9707], ["O", "4a", 0.0172, 0.7637, 0.8349], ["O", "4a", 0.0925, 0.0164, 0.6752], ["O", "4a", 0.182, 0.1783, 0.4895], ["F", "4a", 0.1501, 0.2104, 0.1784]], "relaxed_in": "r²SCAN+rVV10", "starting_structure": "a measured one from the Crystallography Open Database"}, "ground_state": {"method": "r²SCAN+rVV10", "program": "our DFT code", "energy_above_hull_meV_per_atom": 240, "magnetic_order": "none"}, "notes_on_the_results": {"notes": ["The basins leave out 5% of the cell, where the density is under 0.001 electrons per bohr³.", "The remaining notes are on the crystal's structure and ground state.", "Its volume ends 8% smaller than in the measured structure from which it began. The calculation leaves out thermal and zero-point expansion."]}, "run_times": {"this_property": ["Our DFT code, r²SCAN+rVV10 single point with Bader charges (80 atoms, 60 k-points): 57 s on 16 vCPUs (Intel Xeon)."]}}